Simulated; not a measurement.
{"material": "amorphous SiO₂/largely crystalline HfO₂ with an oxide layer of 75% Ag and 25% B", "family": "dipole layers between amorphous silica and largely crystalline hafnia", "design": {"dopant": "B", "codopant": "Ag", "share": 75}, "added_cations_1e14_per_cm2": {"Ag": 5.44, "B": 1.81}, "method": "Learned potentials made this structure. NEP89 quenched the two films, and PET-MAD relaxed them, and then, with every mass set to 25 u, melted the middle of the stack at 5000 K, held it at 3200 K for 4.5 ps, cooled it to 1400 K in 9 ps and then to 100 K, and relaxed it. r²SCAN at 500 eV (PAW, Γ point, dipole correction) then relaxed it for up to 12 steps, towards 0.12 eV/Å. Atoms tagged 0 stayed where the potentials put them, and those tagged 2 moved as one body. The undoped stacks' and crystalline oxides' values were calculated beforehand in the DFT code, with the same PAW files. A threshold shift is the vacuum step of a blank, which is the same stack with a layer of HfO₂, less this stack's.", "check_against_measurements": "This method missed its check: for six elements, differences between mean shifts were 0.32 V off, where 0.25 was allowed and predicting no change gives 0.44. That supports a large change's direction, and not its size. The other quantities are unchecked. No measured shift was compared for Ag. No measured shift was compared for B.", "limits": "There is no silicon channel, gate metal or fixed charge, and the layer was put at the interface by hand. The potentials have no explicit long-range electrostatics. PET-MAD's energies favour large dipoles more than r²SCAN's do, so it probably exaggerates differences between layers. The slab's free faces can set its gap. The melt's height is fixed by an assumed volume for each oxide, which the added thickness mostly repeats.", "note": "This is one small glass. Its step scatters from glass to glass by 0.6 to 1.2 V, depending on the layer, so only the mean of many is a prediction. A state's shares are as the DFT code divides it among the atoms, and another division would give other shares.", "zero_of_the_shifts": "The blank only adds HfO₂ to HfO₂, which should shift nothing, yet its vacuum step lies 0.26 ± 0.05 V from that of the stack with no layer, for an unknown cause. So the zero of these shifts is unsure by about that much, and those from the blank were mostly more negative than the measured ones.", "threshold_shift_of_all_cells_V": {"mean": -0.777, "standard_error": 0.094, "cells": 124, "mean_from_the_stack_with_no_layer": -0.51}, "r2SCAN": {"vacuum_step_hafnia_less_silica_eV": -1.823, "slab_gap_eV": 2.924, "highest_filled_state_shares": {"O": 0.38, "Si": 0.02, "Hf": 0.01, "B": 0.0, "Ag": 0.6}, "lowest_empty_state_shares": {"O": 0.41, "Si": 0.0, "Hf": 0.58, "B": 0.0, "Ag": 0.0}, "threshold_shift_V": -0.083, "largest_force_left_eV_per_angstrom": 0.071, "dopants": {"Ag": {"effective_coordination_number": 2.47, "oxygen_bond_angstrom": 2.212, "share_of_its_oxygens_on_Si": 0.64, "share_of_its_oxygens_on_Hf": 0.55}, "B": {"effective_coordination_number": 2.99, "oxygen_bond_angstrom": 1.374, "share_of_its_oxygens_on_Si": 0.0, "share_of_its_oxygens_on_Hf": 0.8}}, "Si_O_Si_bridges": 40, "oxygens_on_one_Si": 16, "O_O_bonds": 0}, "structure_from_the_learned_potentials": {"cell_angstrom": [10.5, 10.5, 29.0], "elements": "O O O O O Si O Si O O O O Si O Si O Si O Si O O O O Si O Si Si Si O Si O O O Si O Si Si O Si Si O O Si O O Si O Si O O O O O O O Si Si O O O O Si O O O O O O Si O O Si O Hf O O O O Hf Hf O O Hf O O Hf O O Hf O Hf O O O O O Hf O Hf O O O O O O O Hf O O O Hf Hf Hf O O Hf O Hf Hf O O O Hf Hf Hf O O O O O O Hf Hf Hf O O Hf O O O O O O Hf B Ag Ag O O O Ag Ag O Ag O Ag B O", "tags": "00010111010101100110000000010110111000000010110111001100010111111011110112222121121122112121222212112222122121122112121222111122211211121111121211111111111111", "positions_angstrom": [[1.98, 3.914, 8.184], [7.871, 2.614, 8.302], [5.545, 5.747, 6.806], [5.311, 7.646, 10.633], [4.013, 0.08, 6.226], [2.411, 2.099, 11.694], [3.492, 2.998, 10.911], [0.956, 6.011, 11.548], [9.98, 6.447, 5.424], [8.469, 4.301, 13.163], [4.756, 4.007, 8.574], [6.506, 0.725, 12.41], [0.583, 4.335, 8.914], [6.727, 9.899, 10.169], [2.115, 8.64, 11.838], [0.914, 9.46, 9.164], [7.845, 2.907, 6.687], [1.742, 5.723, 12.933], [2.068, 10.475, 9.733], [8.814, 4.104, 6.166], [8.344, 1.584, 5.852], [6.611, 7.559, 8.483], [1.002, 4.284, 5.77], [5.262, 9.753, 6.842], [1.362, 9.98, 6.65], [8.335, 0.04, 6.374], [10.143, 5.045, 6.265], [7.259, 1.819, 16.89], [5.351, 8.254, 6.219], [5.658, 6.247, 11.506], [7.125, 1.156, 18.393], [2.798, 0.661, 8.478], [1.321, 2.734, 12.787], [6.748, 0.907, 10.837], [0.783, 9.384, 12.353], [9.176, 7.733, 6.063], [5.084, 4.227, 7.004], [10.095, 8.07, 7.359], [2.203, 3.553, 6.596], [0.196, 9.522, 7.715], [6.27, 3.27, 6.436], [4.989, 9.603, 8.429], [1.783, 1.636, 13.984], [9.394, 0.018, 7.629], [8.32, 1.516, 10.559], [4.872, 3.454, 10.106], [2.123, 1.965, 6.291], [2.481, 8.868, 16.586], [5.857, 1.65, 16.087], [5.437, 4.783, 10.802], [6.756, 10.362, 6.713], [8.835, 9.25, 5.445], [1.624, 7.35, 10.957], [3.148, 8.28, 13.015], [10.26, 2.956, 9.086], [2.582, 0.539, 6.878], [6.294, 7.138, 6.936], [2.945, 9.583, 10.742], [7.734, 7.048, 6.255], [4.787, 6.196, 12.828], [8.444, 4.203, 10.483], [8.48, 5.189, 11.831], [7.276, 6.278, 11.726], [2.453, 7.708, 15.531], [1.544, 1.251, 10.612], [10.331, 5.324, 7.867], [5.805, 2.098, 10.189], [1.007, 4.903, 10.353], [8.729, 2.849, 9.644], [2.503, 2.334, 15.263], [3.7, 4.014, 6.188], [5.883, 8.663, 9.476], [5.433, 4.36, 19.095], [1.884, 7.478, 22.048], [5.381, 0.795, 23.576], [0.133, 1.109, 21.749], [5.38, 3.602, 23.514], [2.958, 1.083, 12.921], [8.884, 2.228, 22.043], [3.948, 1.422, 16.513], [0.628, 1.771, 17.425], [1.881, 0.796, 23.571], [3.818, 3.064, 19.372], [0.574, 0.772, 14.587], [5.385, 8.856, 23.522], [5.384, 7.479, 22.052], [7.31, 6.14, 16.28], [8.496, 1.308, 16.029], [3.634, 10.144, 23.147], [1.946, 2.28, 19.986], [0.135, 10.146, 23.145], [8.985, 9.13, 15.704], [3.633, 1.11, 21.756], [8.884, 6.043, 23.573], [5.378, 6.042, 23.575], [7.137, 8.887, 21.571], [10.168, 0.266, 16.312], [0.133, 6.362, 21.754], [7.15, 3.205, 19.414], [1.434, 7.195, 19.921], [1.882, 6.042, 23.569], [3.633, 6.362, 21.753], [1.88, 3.603, 23.508], [7.132, 6.363, 21.76], [1.583, 4.51, 18.605], [3.626, 3.632, 21.558], [0.13, 4.892, 23.138], [5.535, 9.277, 19.602], [0.133, 8.883, 21.567], [0.911, 9.19, 17.053], [0.276, 1.296, 19.336], [3.629, 4.892, 23.14], [5.382, 2.228, 22.047], [10.133, 6.605, 18.081], [3.518, 3.212, 17.398], [7.134, 10.145, 23.152], [5.454, 2.135, 20.054], [1.882, 2.227, 22.04], [7.45, 9.614, 19.22], [1.886, 8.854, 23.517], [8.882, 3.604, 23.512], [0.128, 3.633, 21.555], [3.31, 6.504, 14.184], [1.659, 3.853, 16.636], [0.18, 8.555, 19.007], [9.0, 2.168, 19.964], [7.131, 3.636, 21.561], [7.133, 1.113, 21.762], [8.885, 8.855, 23.525], [10.194, 4.328, 16.308], [3.833, 0.974, 18.479], [7.131, 4.893, 23.144], [0.274, 5.476, 19.625], [3.612, 9.756, 19.484], [7.533, 3.402, 17.352], [8.888, 0.796, 23.573], [8.74, 5.217, 17.251], [1.484, 10.095, 19.611], [2.542, 5.077, 15.484], [9.552, 10.302, 18.509], [6.851, 8.172, 15.217], [3.642, 8.886, 21.566], [8.846, 8.156, 19.866], [8.884, 7.482, 22.053], [6.369, 6.931, 15.615], [4.844, 5.458, 17.325], [0.045, 4.63, 14.095], [8.785, 4.749, 19.243], [3.258, 8.563, 17.994], [5.082, 6.559, 15.455], [7.516, 2.417, 13.307], [9.79, 0.251, 11.658], [7.354, 8.911, 17.416], [9.962, 8.566, 13.83], [9.839, 6.129, 11.842], [4.893, 9.743, 12.962], [7.742, 8.748, 16.109], [3.161, 10.213, 15.96]]}, "structure_after_r2SCAN": {"cell_angstrom": [10.5, 10.5, 29.0], "elements": "O O O O O Si O Si O O O O Si O Si O Si O Si O O O O Si O Si Si Si O Si O O O Si O Si Si O Si Si O O Si O O Si O Si O O O O O O O Si Si O O O O Si O O O O O O Si O O Si O Hf O O O O Hf Hf O O Hf O O Hf O O Hf O Hf O O O O O Hf O Hf O O O O O O O Hf O O O Hf Hf Hf O O Hf O Hf Hf O O O Hf Hf Hf O O O O O O Hf Hf Hf O O Hf O O O O O O Hf B Ag Ag O O O Ag Ag O Ag O Ag B O", "tags": "00010111010101100110000000010110111000000010110111001100010111111011110112222121121122112121222212112222122121122112121222111122211211121111121211111111111111", "positions_angstrom": [[1.98, 3.914, 8.184], [7.871, 2.614, 8.302], [5.545, 5.747, 6.806], [5.3, 7.656, 10.618], [4.013, 0.08, 6.226], [2.407, 2.173, 11.617], [3.491, 3.047, 10.834], [0.983, 6.063, 11.5], [9.98, 6.447, 5.424], [8.492, 4.39, 13.124], [4.756, 4.007, 8.574], [6.558, 0.759, 12.412], [0.583, 4.335, 8.914], [6.733, 9.913, 10.164], [2.17, 8.669, 11.755], [0.914, 9.46, 9.164], [7.845, 2.907, 6.687], [1.76, 5.831, 12.902], [2.053, 10.498, 9.719], [8.814, 4.104, 6.166], [8.344, 1.584, 5.852], [6.611, 7.559, 8.483], [1.002, 4.284, 5.77], [5.262, 9.753, 6.842], [1.362, 9.98, 6.65], [8.335, 0.04, 6.374], [10.143, 5.045, 6.265], [7.331, 2.197, 16.763], [5.351, 8.254, 6.219], [5.682, 6.267, 11.482], [7.215, 1.529, 18.266], [2.798, 0.661, 8.478], [1.339, 2.873, 12.685], [6.765, 0.921, 10.835], [0.845, 9.413, 12.28], [9.176, 7.733, 6.063], [5.084, 4.227, 7.004], [10.095, 8.07, 7.359], [2.203, 3.553, 6.596], [0.196, 9.522, 7.715], [6.27, 3.27, 6.436], [4.989, 9.603, 8.429], [1.846, 1.844, 13.911], [9.394, 0.018, 7.629], [8.333, 1.525, 10.544], [4.898, 3.472, 10.096], [2.123, 1.965, 6.291], [2.558, 9.174, 16.431], [5.93, 2.022, 15.966], [5.468, 4.791, 10.801], [6.756, 10.362, 6.713], [8.835, 9.25, 5.445], [1.686, 7.376, 10.88], [3.232, 8.361, 12.912], [10.26, 2.956, 9.086], [2.582, 0.539, 6.878], [6.294, 7.138, 6.936], [2.987, 9.63, 10.685], [7.734, 7.048, 6.255], [4.835, 6.207, 12.822], [8.453, 4.229, 10.457], [8.508, 5.252, 11.775], [7.3, 6.33, 11.661], [2.476, 7.988, 15.409], [1.528, 1.278, 10.588], [10.331, 5.324, 7.867], [5.814, 2.108, 10.196], [1.032, 4.912, 10.342], [8.73, 2.864, 9.638], [2.551, 2.615, 15.154], [3.7, 4.014, 6.188], [5.888, 8.673, 9.472], [5.504, 4.737, 18.966], [1.978, 7.932, 21.916], [5.476, 1.249, 23.443], [0.228, 1.563, 21.617], [5.475, 4.056, 23.381], [2.993, 1.225, 12.874], [8.979, 2.682, 21.911], [4.027, 1.745, 16.375], [0.708, 2.117, 17.315], [1.976, 1.25, 23.438], [3.912, 3.418, 19.237], [0.64, 0.986, 14.518], [5.48, 9.309, 23.39], [5.479, 7.933, 21.92], [7.388, 6.543, 16.148], [8.566, 1.673, 15.904], [3.729, 10.598, 23.015], [2.036, 2.666, 19.856], [0.23, 10.6, 23.013], [9.035, 9.453, 15.65], [3.728, 1.564, 21.623], [8.978, 6.497, 23.441], [5.473, 6.496, 23.443], [7.232, 9.341, 21.438], [10.203, 0.597, 16.234], [0.228, 6.816, 21.621], [7.246, 3.598, 19.278], [1.521, 7.591, 19.79], [1.976, 6.496, 23.436], [3.728, 6.816, 21.621], [1.974, 4.056, 23.376], [7.227, 6.817, 21.628], [1.628, 4.881, 18.504], [3.721, 4.086, 21.426], [0.225, 5.345, 23.006], [5.61, 9.548, 19.5], [0.228, 9.336, 21.435], [1.0, 9.536, 16.921], [0.374, 1.656, 19.23], [3.724, 5.346, 23.007], [5.477, 2.682, 21.914], [10.2, 6.993, 17.963], [3.57, 3.513, 17.286], [7.229, 10.599, 23.019], [5.559, 2.521, 19.926], [1.977, 2.681, 21.907], [7.512, 9.992, 19.115], [1.981, 9.307, 23.385], [8.976, 4.058, 23.38], [0.223, 4.087, 21.422], [3.368, 6.682, 14.128], [1.686, 4.132, 16.566], [0.266, 8.914, 18.847], [9.093, 2.566, 19.836], [7.226, 4.09, 21.428], [7.228, 1.567, 21.63], [8.98, 9.308, 23.393], [10.25, 4.7, 16.221], [3.961, 1.292, 18.344], [7.226, 5.347, 23.012], [0.338, 5.863, 19.514], [3.694, 10.082, 19.314], [7.605, 3.781, 17.221], [8.983, 1.25, 23.44], [8.805, 5.61, 17.123], [1.588, 10.462, 19.469], [2.618, 5.34, 15.46], [9.639, 10.675, 18.392], [6.863, 8.571, 15.123], [3.736, 9.34, 21.433], [8.929, 8.549, 19.747], [8.979, 7.936, 21.921], [6.412, 7.315, 15.515], [4.872, 5.955, 17.314], [0.079, 4.656, 13.992], [8.843, 5.15, 19.119], [3.337, 8.869, 17.846], [5.127, 6.933, 15.375], [7.491, 2.529, 13.262], [9.788, 0.2, 11.576], [7.384, 9.296, 17.321], [10.102, 8.843, 13.88], [9.862, 6.193, 11.748], [4.96, 9.804, 12.963], [7.769, 9.11, 16.018], [3.268, 10.515, 15.83]]}, "run_times": ["melt and quench of 2 cells with the learned potential PET-MAD, 64 runs (158 atoms): 3,214 to 6,331 s each on 4 vCPUs (AMD EPYC, Intel Xeon).", "r²SCAN relaxation, 126 runs (158 atoms): 135 to 856 s each on 16 vCPUs (AMD EPYC, Intel Xeon).", "HSE06 single point, 4 runs (158 atoms): 378 to 540 s each on 16 vCPUs (AMD EPYC)."]}